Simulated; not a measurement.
{"material": "amorphous Ti₆₆W₂₂Nb₁₂ oxide", "nominal_atomic_percent": {"Nb": 3.66, "O": 69.51, "Ti": 20.12, "W": 6.71}, "how_its_cells_were_made": "The learned potential PET-MAD-S 1.6 cooled 6 melts of about 100 atoms (starting temperature 2700 to 3100 K) at 59 to 68 K/ps, with its pressure corrected to DFT's, to 45% of their starting temperature, and then to 300 K in a few ps. VASP, in r²SCAN+rVV10 without spin, then relaxed each glass's atoms and volume at 0 K. Springs kept the hot anions from pairing. So fast a quench leaves more disorder than a real glass has, and the composition may really crystallise or unmix.", "cell": "Number 6 of 6. One cell's values scatter about the glass's.", "atoms_in_the_cell": {"Nb": 4, "O": 68, "Ti": 20, "W": 6}, "structure": {"method": "A learned potential's quench, last relaxed in r²SCAN+rVV10 by our DFT code.", "cubic_cell_side_angstrom": 10.683, "positions_angstrom": {"Nb": [[6.11, 10.42, 4.87], [5.81, 6.58, 4.67], [6.36, 9.27, 10.09], [3.25, 1.71, 6.67]], "O": [[7.93, 7.15, 4.66], [7.75, 3.91, 2.62], [2.96, 8.14, 6.67], [9.73, 8.53, 3.18], [8.82, 6.99, 8.41], [1.81, 8.04, 10.63], [6.83, 7.1, 10.02], [5.34, 8.91, 8.46], [8.55, 1.68, 8.37], [1.66, 5.79, 7.51], [8.68, 6.62, 1.74], [10.49, 10.68, 8.84], [5.33, 0.14, 10.45], [0.67, 2.17, 0.31], [8.81, 1.91, 4.31], [9.75, 4.95, 7.24], [10.52, 5.82, 9.83], [1.61, 9.54, 2.23], [6.1, 1.66, 4.22], [4.09, 5.45, 6.67], [8.06, 5.01, 10.48], [9.57, 0.25, 6.2], [7.6, 3.35, 6.17], [8.43, 1.81, 0.39], [7.81, 9.91, 9.19], [3.52, 0.43, 8.19], [6.87, 0.42, 6.47], [8.01, 8.86, 6.75], [0.83, 10.03, 4.96], [7.3, 4.22, 8.33], [2.79, 1.3, 2.13], [1.78, 5.1, 4.99], [0.6, 8.32, 8.41], [5.02, 2.76, 6.7], [0.63, 2.91, 4.26], [2.97, 6.82, 1.92], [5.49, 8.55, 5.56], [3.48, 2.29, 4.67], [3.91, 6.45, 4.35], [7.31, 8.96, 1.14], [2.22, 4.59, 10.17], [4.69, 5.58, 0.43], [4.6, 8.45, 0.38], [10.32, 10.59, 0.56], [6.75, 6.25, 6.68], [1.57, 1.33, 6.15], [6.13, 3.64, 0.21], [9.42, 4.85, 4.43], [5.11, 2.66, 2.13], [4.3, 0.07, 5.91], [3.67, 2.42, 10.41], [0.61, 5.66, 2.51], [10.11, 2.7, 6.41], [10.19, 7.13, 6.24], [2.67, 3.2, 7.75], [6.21, 7.13, 2.96], [4.7, 10.51, 3.35], [2.04, 10.52, 10.47], [10.11, 3.27, 9.2], [9.85, 8.28, 10.61], [1.62, 7.47, 4.25], [3.53, 6.69, 9.14], [0.07, 0.81, 3.06], [6.03, 4.73, 4.8], [9.84, 4.04, 1.21], [3.04, 4.2, 2.25], [4.96, 4.57, 8.67], [7.36, 9.63, 3.83]], "Ti": [[0.46, 4.1, 10.51], [2.34, 5.61, 3.14], [5.84, 4.27, 6.85], [7.9, 3.44, 0.88], [4.34, 9.22, 6.98], [1.01, 0.7, 1.62], [9.87, 1.39, 10.01], [6.22, 5.23, 9.89], [7.47, 2.96, 4.27], [9.55, 5.23, 2.62], [2.78, 6.45, 5.93], [3.08, 4.85, 8.44], [8.36, 10.67, 7.42], [4.2, 3.76, 0.86], [0.17, 4.17, 5.34], [3.64, 0.68, 9.99], [7.82, 8.16, 2.65], [8.7, 6.78, 10.31], [0.07, 6.57, 8.07], [10.62, 1.22, 4.98]], "W": [[0.52, 9.31, 9.97], [4.19, 1.55, 3.22], [8.83, 3.39, 7.61], [8.37, 7.19, 6.45], [3.43, 7.18, 0.18], [0.73, 8.88, 3.64]]}}, "density": {"method": "The volume that VASP's r²SCAN+rVV10 gave after the learned potential's quench.", "known_error": "It was 4% from the measured density (root mean square) in 45 oxide glasses and dense films.", "g_per_cm3": 4.79}, "thermal_conductivity": {"method": "Calculated by the harmonic theory of Allen and Feldman, in r²SCAN+rVV10 without spin, by our plane-wave PAW DFT code. That relaxed the cell's atoms again at its volume, to 0.003 eV/Å, and found its force constants by perturbation theory, at 500 eV and Γ. They were interpolated to 4×4×4 wavevectors, with the long-ranged forces of the Born charges. A mode's diffusivity sums its couplings to the others by the heat flux, and we gave that sum's delta function a Gaussian's standard deviation of 1.2 meV, which is four spacings of the lower half of the modes. The modes have Bose–Einstein statistics, and the structure is frozen at every temperature. Anharmonicity, the long free paths of sound waves, any electrons' heat and a film's interfaces are left out.", "known_error": "It usually reads low, and it failed its check on films. For about 55 bulk oxide glasses at room temperature, it gave a median 0.8 of the measured value, and 0.65 to 1.1 for eight in ten. About a quarter of those were measured as diffusivities, which we multiplied by our own heat capacities. For 19 oxide and nitride films the median was 0.8 too, but that range was 0.5 to 1.6, and it predicted the changes between one laboratory's films no better than assuming none. In–Zn and In–Ga–Zn oxides read 0.45 to 0.75, and no oxide of Hf or Zr could be checked. Other temperatures are nearly unchecked, and the cold values can be much lower still, as Si₃N₄'s was at 100 K.", "cautions": ["Some of these results are doubtful; see the notes after them."], "at_300_k_w_per_m_k": 0.963, "along_x_y_and_z_at_300_k_w_per_m_k": [1.04, 0.937, 0.91], "by_temperature_w_per_m_k": {"100 K": 0.455, "150 K": 0.651, "200 K": 0.791, "250 K": 0.891, "300 K": 0.963, "400 K": 1.06, "500 K": 1.11, "600 K": 1.14}, "notes_on_the_results": {"cautions": ["In this cell, some interpolated modes away from Γ are imaginary, and are left out.", "In this cell, halving or doubling the Gaussian changes the value at 100 K by 11%."]}}, "dielectric_response": {"method": "Perturbation theory in r²SCAN+rVV10 by our DFT code, on a shifted 2×2×2 mesh, with the ions' part from the harmonic modes at Γ. One soft mode can dominate that part in a cell.", "known_error": "These weren't themselves checked against measurements. In 356 oxide cells both constants were a median 2% above those of a method in VASP, whose static constant erred by about 25% against measured oxides. That one was 1.6 to 1.8 times too high for five of nine films with much La or Zr, and only 0.4 to 0.6 of the four highest measured constants, those of Nb₂O₅, SrTa₂O₆, LaLuO₃ and a bismuth borate.", "electronic_dielectric_constant": 5.2, "static_dielectric_constant": 28.5, "mean_born_charges_e": {"Nb": 6.76, "O": -2.57, "Ti": 5.45, "W": 6.49}}, "run_times": ["r²SCAN+rVV10 relaxation, perturbation theory with a field and Allen–Feldman sums in our DFT code (98 atoms): 522 s on 16 vCPUs (AMD EPYC)."]}